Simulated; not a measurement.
{"formula": "ZrIr3", "space_group": "Pm-3m", "property": "electron–phonon coupling and superconductivity", "method": {"name": "Harmonic phonons and their coupling to the electrons by linear response in r²SCAN, without spin–orbit coupling, and then the isotropic Eliashberg equations, with an assumed μ* of 0.13, the conventional value (arXiv:cond-mat/9604124), which we take at the phonons' root mean square energy", "program": "dft", "known_error": "In our tests on 39 superconductors it gave 0.3 to 5.5 times the measured transition temperature, and typically 1.3 times, on 20 its λ was typically 1.5 times the value inferred from experiment, and a few metals that hardly superconduct, or don't, got transitions of up to 12 K."}, "notes": ["The mesh of phonons stands for a supercell 12 Å wide. The electrons' smearing of 0.4 eV, with which the phonons were calculated, can hide a weak charge-density wave. For the sums over the Fermi surface, the phonons and their coupling were interpolated onto a much denser mesh.", "Spin–orbit coupling is left out, which may matter with Ir.", "A transition temperature of zero means that none was found down to 0.1 K."], "caution": "Some of these results are doubtful; see the notes after them.", "structure": {"cell": {"a": 3.955}, "sites": [["Zr", "1a", 0, 0, 0], ["Ir", "3c", 0, 0.5, 0.5]], "relaxed_in": "r²SCAN", "starting_structure": "a measured one from the Crystallography Open Database"}, "values": {"electron_phonon_coupling_lambda": 0.32, "lambda_by_the_element_that_moves": {"Zr": 0.04, "Ir": 0.28}, "three_lowest_branches_share_of_lambda_percent": 22, "most_strongly_coupled_share_of_the_zone_that_gives_half_of_lambda_percent": 44, "superconducting_temperature_K": 0.0, "superconducting_temperature_at_other_mu_star_K": {"0.10": 0.17, "0.16": 0}, "superconducting_temperature_anisotropic_K": 0.0, "sommerfeld_coefficient_with_phonon_enhancement_mJ_per_K2_per_mol_of_formula_units": 7.2, "states_of_both_spins_at_fermi_level_per_eV_per_atom": 0.58, "plasma_energy_eV": 6.3, "root_mean_square_fermi_speed_1e6_m_per_s": 0.64, "coupling_weighted_logarithmic_mean_phonon_energy_meV": 17, "coupling_weighted_root_mean_square_phonon_energy_meV": 18, "lambda_times_mean_square_phonon_energy_meV2": 99, "phonon_energy_below_which_half_of_lambda_lies_meV": 17, "highest_phonon_energy_meV": 28}, "ground_state": {"method": "r²SCAN", "program": "dft", "energy_above_hull_meV_per_atom": 0, "magnetic_order": "none"}, "notes_on_the_results": {"notes": ["The density of states is averaged over much less than 0.1 eV, and a mean over that range differs from it.", "With an eighth of the points on the mesh for the Fermi surface, λ comes out within 1%. The full mesh's density of states is within 3% of the converged one. The phonons' own mesh wasn't refined. The phonons were calculated directly at none of the wavevectors that would double the primitive cell, so an instability there could be missed."]}, "run_times": {"this_property": ["r²SCAN single point (4 atoms, 128 k-points): 4 s on 4 vCPUs (AMD EPYC).", "r²SCAN relaxation, 2 runs (4 atoms, 4 steps): 6 s (686 k-points) and 12 s (3,456 k-points) on 4 vCPUs (AMD EPYC).", "r²SCAN DFPT electron–phonon coupling with its ground state, Boltzmann resistivity and Eliashberg equations (4 atoms, 9×9×9 k-mesh, 3×3×3 q-mesh, 24×24×24 fine k- and q-mesh): 3.1 min on 16 vCPUs (AMD EPYC).", "Together these used 51 vCPU-minutes."]}}